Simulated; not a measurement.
{"formula": "Tl3Cu2Cl4F2", "space_group": "I4/mmm", "property": "band gap", "method": {"name": "HSE06, without phonons or spin–orbit coupling", "program": "dft", "known_error": "In our tests HSE06 left no gap in two magnets that are measured to have one of about 1 eV or more."}, "notes": ["The calculation keeps the crystal's symmetry, so it could miss a gap that needs orbitals or charges to order, or atoms to pair.", "The remaining notes are on the crystal's structure and ground state.", "r²SCAN binds monovalent Cu in halides too weakly against divalent Cu and the metal, by 0.3 to 0.5 eV for each Cu atom in our tests against measurement. So it makes the real CuCl, CuBr and CuI unstable, and halides with less Cu too stable.", "Without a U, r²SCAN can turn an insulating oxide or halide with moments into a metal.", "r²SCAN can give a metal moments that are too large, or that the real one lacks, and can choose the wrong order."], "caution": "The crystal's structure or ground state is in some doubt; see the notes after the results.", "structure": {"cell": {"a": 4.668, "c": 23.858}, "sites": [["Tl", "2a", 0, 0, 0], ["Tl", "4e", 0, 0, 0.1955], ["Cu", "4e", 0, 0, 0.3873], ["Cl", "8g", 0, 0.5, 0.095], ["F", "4e", 0, 0, 0.3013]], "relaxed_in": "r²SCAN", "starting_structure": "a calculated one from the Alexandria database"}, "values": {"band_gap_eV": 0.0, "sizes_of_the_largest_moments_within_atomic_spheres_μB": {"Cu": 0.32}}, "ground_state": {"method": "r²SCAN", "program": "dft", "energy_above_hull_meV_per_atom": 92, "band_gap_eV": 0.0, "band_gap_with_spin_orbit_eV": 0.0, "magnetic_order": "antiferromagnetic"}, "notes_on_the_results": {"notes": ["The remaining notes are on the crystal's structure and ground state.", "In its magnetic order, a distortion strains the crystal by up to 0.2% and shifts atoms by up to 0.02 Å, which is averaged out in the structure that is given."]}, "run_times": {"this_property": ["HSE06 single point with band energies (22 atoms, 36 k-points, bands at 5 k-points, spin-polarised): 1.8 min on 32 vCPUs (Intel Xeon).", "PBEsol+U single point (22 atoms, 6 k-points, spin-polarised): 7 s on 4 vCPUs (Intel Xeon).", "HSE06 single point (22 atoms, 36 k-points, spin-polarised): 43 s on 32 vCPUs (Intel Xeon).", "Together these used 81 vCPU-minutes."]}}